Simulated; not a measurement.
{"formula": "Sc2AuSn", "space_group": "I4/mmm", "property": "Mössbauer parameters", "of": {"nucleus": "197Au"}, "method": {"name": "r²SCAN", "program": "dft", "known_error": "Those of linear gold(I) were 11 to 38% too small, and those of square-planar gold(III) up to 1.9 mm/s off, most of all where the measured one is near zero. These runs use the DFT code's usual PAW data, as the ground state did."}, "notes": ["The hyperfine field rests on the calculated magnetic order, leaves out its orbital and dipolar parts, which can be as large, and isn't given as a value. It has hardly been tested at this nucleus, and may be several times off.", "Spin–orbit coupling is left out, which can move the gradients at and beside Au and Sn. In our tests it moved some heavy elements' by next to nothing, and Bi's in Bi₂Se₃ by over half.", "The gradients are those of the magnetic state, whose order, uneven filling of the orbitals or slight distortion can give a site a gradient or an asymmetry that the structure's symmetry forbids.", "The line was fitted to shifts from −1.47 to +2.45 mm/s, so one outside that range may be further off."], "caution": "The crystal's structure or ground state is in some doubt; see the notes after the results.", "structure": {"cell": {"a": 4.469, "c": 8.234}, "sites": [["Sc", "4d", 0, 0.5, 0.25], ["Au", "2a", 0, 0, 0], ["Sn", "2b", 0, 0, 0.5]], "relaxed_in": "r²SCAN", "starting_structure": "a calculated one from the Alexandria database"}, "values": {"sites": {"Au": {"isomer_shift_mm_per_s": null, "quadrupole_splitting_mm_per_s": -1.99, "Vzz_1e21_V_per_m2": -18.8, "asymmetry": 0, "Vzz_axis": "along c", "contact_hyperfine_field_T": null}}}, "ground_state": {"method": "r²SCAN", "program": "dft", "energy_above_hull_meV_per_atom": 107, "magnetic_order": "antiferromagnetic", "kind_of_order_is_decided_in_this_method": false}, "notes_on_the_results": {"notes": ["The parameters are for atoms at rest. Velocities are for the γ ray of 77.3 keV. The splitting has the sign of eQVzz, for the ground level's tabulated quadrupole moment Q of +547 mb (Stone, IAEA, INDC(NDS)-0833, 2021).", "At Au the isomer shift comes out as +3.94 mm/s.", "At Au the calculation gives a contact hyperfine field of zero.", "By Löwdin's projections in the DFT code, Au's d orbitals hold 9.60 electrons, and dxy + dx²−y² − (dxz + dyz)/2 − dz² is +0.04, with z along the axis of Vzz. These counts move charge from anions to cations, so they compare only between sites with like neighbours, and to about 0.03 electron. A positive imbalance makes Vzz more positive, but uneven p orbitals, which aren't counted, often outweigh it.", "The isomer shift is against a source in Pt, from the density at the nucleus by a straight line that is fitted to the measured shifts of 12 sites. It misses those by nearly a fifth of their range, so the shift isn't given as a value.", "The remaining notes are on the crystal's structure and ground state.", "The magnetic order is undecided, since the lowest states are too close to rank with confidence. DFT often gives a metal weak moments that the real one lacks, so this one's may not be real."]}, "run_times": {"this_property": ["r²SCAN single point with electric field gradients (8 atoms, 2,268 k-points, spin-polarised): 1.9 min on 16 vCPUs (Intel Xeon).", "r²SCAN single point with electric field gradients on a coarser k-mesh as a check (8 atoms, 1,152 k-points, spin-polarised): 4.9 min on 4 vCPUs (Intel Xeon).", "r²SCAN single point (8 atoms, 1,600 k-points, spin-polarised): 55 s on 16 vCPUs (Intel Xeon).", "Together these used 65 vCPU-minutes."]}}